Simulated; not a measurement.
{"formula": "NiPt(NH3)4(C2O4)2·4H2O", "space_group": "I222", "property": "band gap and magnetic moments under pressure", "method": {"name": "r²SCAN+U+rVV10 (U = 2.4 eV on Ni), from cells of slightly less and more volume with the shape and atoms relaxed, at 0 K", "program": "dft", "known_error": "In our tests of r²SCAN on nine mostly stiff crystals without moments, the gap's dE/d ln V was on average 1.0 eV from the measured one and its dE/dP 7 meV per GPa, though a soft crystal's error per GPa can be many times that, and those tests say nothing of a magnet's slopes."}, "notes": ["Its molecules, chains or layers are only weakly bound to one another, so the modulus, and any slope per GPa, is rough.", "The slopes leave out spin–orbit coupling, which can change them.", "The remaining notes are on the crystal's structure and ground state.", "In our tests on oxides of divalent Mn or Ni, the gap in r²SCAN with a U was mostly too narrow, by up to 1.8 eV.", "With spin–orbit coupling a gap in r²SCAN+U+rVV10 is usually too narrow, so it needn't be nearer the real one than the gap without.", "r²SCAN+U+rVV10 can choose the wrong magnetic order, or give one to a crystal that really has none."], "caution": "Some of these results are doubtful; see the notes after them.", "values": {"gap_slope_with_pressure_meV_per_GPa": -159, "gap_slope_with_log_volume_eV": 5.33, "least_direct_gap_slope_with_log_volume_eV": 5.35, "log_moment_slope_with_log_volume": null, "hydrostatic_bulk_modulus_GPa": 33.5}, "structure": {"cell": {"a": 7.075, "b": 7.098, "c": 14.968}, "sites": [["N", "8k", 0.2081, 0.0018, 0.5954], ["H", "8k", 0.0038, 0.3898, 0.6881], ["H", "8k", 0.14, 0.4988, 0.4456], ["H", "8k", 0.1502, 0.0127, 0.6578], ["H", "8k", 0.2019, 0.3861, 0.0887], ["H", "8k", 0.2099, 0.3829, 0.9055], ["Ni", "2a", 0, 0, 0], ["Pt", "2c", 0, 0, 0.5], ["C", "8k", 0.0041, 0.1098, 0.8206], ["O", "4e", 0.283, 0, 0], ["O", "4j", 0, 0.5, 0.3516], ["O", "8k", 0.0025, 0.1896, 0.8965], ["O", "8k", 0.0121, 0.1883, 0.7468]], "relaxed_in": "r²SCAN+U+rVV10 (U = 2.4 eV on Ni)", "starting_structure": "a calculated one from the Open Quantum Materials Database"}, "ground_state": {"method": "r²SCAN+U+rVV10", "program": "dft", "energy_above_hull_meV_per_atom": 47, "band_gap_eV": 3.42, "band_gap_with_spin_orbit_eV": 3.11, "magnetic_order": "ferromagnetic", "kind_of_order_is_decided_in_this_method": false}, "notes_on_the_results": {"notes": ["With 2% less and more volume (steps of 0.02 in ln V), and the shape and atoms relaxed, in the same magnetic order, the pressure changes by +0.72 and −0.62 GPa, which is a bulk modulus of 33.5 GPa. Each 1% of volume changes a by 0.58%, b by 0.29% and c by 0.12%.", "The r²SCAN+U+rVV10 gap changes by −107 meV when squeezed and by +106 meV when stretched, so dE/d ln V is 5.33 eV and dE/dP is −159.1 meV per GPa.", "The least direct gap changes by −107 meV when squeezed and by +106 meV when stretched, so its dE/d ln V is 5.35 eV and its dE/dP is −159.6 meV per GPa.", "The moments are too weak for a slope, at 0.050 μB per atom. From the squeezed cell to the stretched one, the integral of the spin density's size is 0.050, 0.050 and 0.050 μB per atom.", "A small strain leads to a lower energy, so the structure may be unstable, and these results are for it with its symmetry kept.", "The remaining notes are on the crystal's structure and ground state.", "The magnetic order is undecided, since the lowest states are too close to rank with confidence. The spins lie 7.1 Å or more apart and hardly couple, so they would be paramagnetic at all but the lowest temperatures."]}, "run_times": {"this_property": ["r²SCAN+U+rVV10 relaxation in a fixed cell, 8 runs (42 atoms, 120 k-points, spin-polarised): from 26 s (3 steps) to 2.2 min (7 steps) on 16 vCPUs, summing to 8.7 min.", "r²SCAN+U+rVV10 single point with band energies, 3 runs (42 atoms, 120 k-points, bands at 28 k-points, spin-polarised): 62 to 71 s each on 16 vCPUs (Intel Xeon), summing to 3.3 min.", "Together these used 3.2 vCPU-hours."]}}